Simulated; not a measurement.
{"formula": "BaCo2V2O8", "space_group": "R-3", "property": "orbital make-up of the electronic states", "method": {"name": "r²SCAN+U (U = 2.3 eV on Co and 1 eV on V), with Löwdin's projections of the states", "program": "our DFT code", "known_error": "In our tests on eleven compounds of Cr to Ni, VASP's U, which acts on other orbitals than our DFT code's, gave the d states 1 to 9 points more of the valence edge, in one made the lowest empty state another band's, and moved the d states' centre up by up to 0.4 eV and the anion's p down by up to 0.6 in the five where those were compared, while another choice of orbitals often changes a share by 10 to 60% of itself."}, "notes": ["Our DFT code projects the states on free atoms' orbitals, made orthogonal by Löwdin's method, and our own script averages over energy, so counts and shares are approximate.", "A shell's centre is the mean energy of the middle 80% of its filled states, over all its element's atoms, and its marks are the means around their 10% and 90% points. Its count includes its share of the bonds, so a formally empty shell has one too.", "What a shell has below the lowest energy that is counted, as in the 2s bands of N, O and F, is left out, so its count can be short.", "Energies are from the valence-band top, and states are counted down to −12 eV, or −17 for Ba 5p. A shell may have gaps between its marks, so its centre is a mean and needn't be a level. Weight in a distant band can pull a mark far out, and the centre too.", "The U lowers the filled states of the shell that it acts on and raises the empty ones, so these figures depend on its size.", "The shares of the highest filled and the lowest empty state are means over any states that are degenerate with them. Those within 0.3 eV can differ, since a flatter band nearby can outweigh that state.", "The rest of the states lies in shells that aren't named, such as most elements' outer s, or in no orbital, as between the atoms. Most metals' empty p shells aren't projected on, so their neighbours' counts and shares take in part of that weight.", "The empty d shell of Ba is projected on for the shares, and not for the counts.", "The d shell of Ba is wide enough to take in part of the neighbours' states, so its weight in the filled states can be too high.", "These states are calculated without spin–orbit coupling, which would split Ba 5p.", "The remaining notes are on the crystal's structure and ground state.", "In our tests on oxides, the gap in r²SCAN with a U missed measured ones by 0.5 eV on average, and was about as often too wide as too narrow.", "r²SCAN+U can choose the wrong magnetic order, or give one to a crystal that really has none."], "caution": "The crystal's structure or ground state is in some doubt; see the notes after the results.", "values": {"filled_shells": {"Ba 5p": {"electrons_per_atom": 5.9, "centre_eV": -11.25, "lower_mark_eV": -11.3, "upper_mark_eV": -10.9}, "Co 3d": {"electrons_per_atom": 7.1, "centre_eV": -2.62, "lower_mark_eV": -5.3, "upper_mark_eV": -0.3}, "V 3d": {"electrons_per_atom": 2.9, "centre_eV": -3.88, "lower_mark_eV": -5.4, "upper_mark_eV": -2.0}, "O 2p": {"electrons_per_atom": 5.0, "centre_eV": -3.09, "lower_mark_eV": -5.2, "upper_mark_eV": -1.2}}, "shares_within_0.3_eV_of_the_valence_band_top_percent": {"Co 3d": 60, "O 2p": 36, "V 3d": 2, "the rest": 1}, "shares_within_0.3_eV_of_the_conduction_band_bottom_percent": {"V 3d": 56, "Co 3d": 25, "O 2p": 14, "Ba 5d": 1, "the rest": 4}, "shares_of_the_highest_filled_state_percent": {"Co 3d": 53, "O 2p": 44, "V 3d": 1, "the rest": 1}, "shares_of_the_lowest_empty_state_percent": {"V 3d": 58, "Co 3d": 25, "O 2p": 12, "the rest": 5}}, "structure": {"cell": {"a": 5.077, "c": 22.474}, "sites": [["Ba", "3a", 0, 0, 0], ["Co", "6c", 0, 0, 0.1714], ["V", "6c", 0, 0, 0.4238], ["O", "6c", 0, 0, 0.35], ["O", "18f", 0.014, 0.3323, 0.1135]], "relaxed_in": "r²SCAN+U (U = 2.3 eV on Co and 1 eV on V)", "starting_structure": "a calculated one from the Open Quantum Materials Database"}, "ground_state": {"method": "r²SCAN+U", "program": "our DFT code", "energy_above_hull_meV_per_atom": 8, "magnetic_order": "antiferromagnetic"}, "notes_on_the_results": {"notes": ["The highest energy at which Ba 5p holds most of the states is −11.05 eV, and the next band begins 5.25 eV above that.", "The remaining notes are on the crystal's structure and ground state.", "The crystal lies 8 meV per atom above another structure of this formula, a measured one (COD 1560796) in space group I4_1/acd.", "The electrons with a U may settle in several states, and this is the lowest that a search found in this cell."]}, "run_times": {"this_property": ["Our DFT code, r²SCAN+U single point with density of states, 2 runs (13 atoms, 6×6×6 k-mesh, 13×13×13 k-mesh for the density of states, spin-polarised): 1.8 min each on 16 vCPUs (AMD EPYC).", "Of these, the runs added for the analysis of the shells (methods run: r²SCAN+U) used 29 vCPU-minutes.", "Of these, the runs added for the analysis of the band edges (methods run: r²SCAN+U) used 29 vCPU-minutes.", "A calculation may also rest on runs that weren't added for it."]}}